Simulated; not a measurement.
{"formula": "CuSbAs2", "space_group": "I-42d", "property": "lattice thermal conductivity", "of": {"temperature_K": 300}, "method": {"name": "the phonons' Boltzmann equation with three-phonon, four-phonon and isotope scattering but none by electrons, and wave-like tunnelling between branches, on forces from r²SCAN+rVV10", "program": "The DFT code, phono3py 4.13 and FourPhonon 1.3, with our own scripts for the force constants", "known_error": "In our test of r²SCAN near 300 K on 44 crystals that are bonded in three dimensions, it lay typically 13% above single crystals' measured values and 50% above polycrystals', and one in ten was off by a factor of 2. None of those was a metal or a magnet, or held hydrogen."}, "notes": ["The crystal is taken as perfectly ordered, and any mixing of its elements on one kind of site, as in a solid solution, would usually lower the conductivity, and greatly if their masses differ widely.", "The conductivity is a mean over directions, for the perfect lattice as it is at 0 K, whether or not that survives to this temperature.", "The force constants were fitted to the forces in 140 randomly displaced supercells, without the long-range forces of Born charges, which need a gap.", "The strongest bonds set the cubic forces' share, which says little of a loosely held atom.", "The carriers' medians are weighted by the heat that each mode carries, and that of the free path needn't be the product of the other two. These medians follow whichever modes still carry the heat, so more scattering can raise them.", "Branches are counted from the lowest at each wavevector.", "The phonons' mesh has 1,210 wavevectors, and a listed mode's share of the heat is that of all its equivalent wavevectors together. The modes nearest Γ also stand for the longer waves that the mesh misses, so their shares, and those of the lowest frequencies, depend on the mesh.", "Tunnelling between branches is in the conductivity, and is left out of the shares of the heat and of the medians.", "The grains' walls are taken to scatter every phonon. The values by axis within one grain have the bulk crystal's tunnelling.", "The heat capacity and the diffusivity too are the vibrations' alone.", "The supercells' electrons are smeared by 0.2 eV, which weakens any anomaly that comes from the Fermi surface.", "Wavevectors q are in the reciprocal axes of the conventional cell.", "The values leave out spin–orbit coupling."], "values": {"conductivity_W_per_m_K": 10, "conductivity_by_axis_W_per_m_K": {"a": 10, "b": 10, "c": 9.6}, "isotopically_pure_conductivity_W_per_m_K": 10, "conductivity_in_100_nm_grains_W_per_m_K": 5.2, "conductivity_by_axis_within_one_100_nm_grain_W_per_m_K": {"a": 5.4, "b": 5.4, "c": 4.8}, "frequency_below_which_heat_is_carried_in_100_nm_grains_cm-1": {"50%": 56, "90%": 105}, "percent_of_heat_by_the_lowest_three_branches_in_100_nm_grains": 56, "lattice_thermal_diffusivity_mm2_per_s": 6.1, "isochoric_heat_capacity_MJ_per_m3_K": 1.65, "heat_carriers": {"median_free_path_nm": 100, "median_speed_km_per_s": 2.1, "median_lifetime_ps": 44, "percent_of_heat_capacity_that_carries_half_the_heat": 1.4}, "frequency_below_which_heat_is_carried_cm-1": {"50%": 42, "90%": 87}, "percent_of_heat_by_frequency_cm-1": {"0 to 20": 12, "20 to 40": 34, "40 to 60": 28, "60 to 80": 13, "80 to 100": 7, "100 to 120": 4, "over 120": 3}, "percent_of_heat_by_branch": {"1": 25, "2": 24, "3": 25, "4": 4, "5": 3, "6": 4, "7 to 24": 15}, "modes_that_carry_the_most_heat": [{"branch": 3, "at": "q = (1/11, 0, 0)", "equivalent_wavevectors": 4, "frequency_cm-1": 21, "speed_km_per_s": 4.0, "lifetime_ps": 260, "percent_of_heat": 5.3}, {"branch": 3, "at": "q = (1/11, 0, 1/5)", "equivalent_wavevectors": 8, "frequency_cm-1": 34, "speed_km_per_s": 4.1, "lifetime_ps": 86, "percent_of_heat": 3.4}, {"branch": 1, "at": "q = (1/11, 0, 1/5)", "equivalent_wavevectors": 8, "frequency_cm-1": 14, "speed_km_per_s": 1.8, "lifetime_ps": 380, "percent_of_heat": 2.9}, {"branch": 3, "at": "q = (0, 0, 1/5)", "equivalent_wavevectors": 2, "frequency_cm-1": 23, "speed_km_per_s": 4.0, "lifetime_ps": 200, "percent_of_heat": 2.3}, {"branch": 3, "at": "q = (1/11, 1/11, 1/5)", "equivalent_wavevectors": 8, "frequency_cm-1": 42, "speed_km_per_s": 4.4, "lifetime_ps": 59, "percent_of_heat": 2.3}, {"branch": 3, "at": "q = (1/11, 1/11, 0)", "equivalent_wavevectors": 4, "frequency_cm-1": 33, "speed_km_per_s": 4.3, "lifetime_ps": 94, "percent_of_heat": 1.9}, {"branch": 2, "at": "q = (1/11, 0, 1/5)", "equivalent_wavevectors": 8, "frequency_cm-1": 20, "speed_km_per_s": 2.5, "lifetime_ps": 110, "percent_of_heat": 1.5}, {"branch": 3, "at": "q = (2/11, 1/11, 1/5)", "equivalent_wavevectors": 16, "frequency_cm-1": 57, "speed_km_per_s": 3.9, "lifetime_ps": 29, "percent_of_heat": 1.5}], "heat_capacity_weighted_anharmonic_linewidth_percent_of_frequency": 1.2, "cubic_forces_at_classical_thermal_displacements_percent_of_harmonic": 21, "four_phonon_percent_of_heat_carrying_phonons_scattering": 11, "tunnelling_percent_of_conductivity": 2}, "structure": {"cell": {"a": 5.745, "c": 11.568}, "sites": [["Cu", "4a", 0, 0, 0], ["Sb", "4b", 0, 0, 0.5], ["As", "8d", 0.2059, 0.25, 0.125]], "relaxed_in": "r²SCAN+rVV10", "starting_structure": "a calculated one from the Alexandria database"}, "ground_state": {"method": "r²SCAN+rVV10", "program": "dft", "energy_above_hull_meV_per_atom": 67, "magnetic_order": "none"}, "notes_on_the_results": {"notes": ["In r²SCAN+rVV10 the crystal has no gap, or one of under 0.1 eV. Heat that electrons carry, which is most of a good metal's, is left out, and so is their scattering of phonons. In our test, InAs, InSb and black phosphorus, whose calculated gaps are under 0.1 eV, came within 13% of their measured conductivities. Cu, TiC and θ-TaN came within 15% of the lattice's part in published calculations that have that scattering, but W was 4 times as high. Al was about 2 to 3.5 times as high as published even without it. TiN, HfN, TaC and NbC, which were checked for their high values, were 4 to 9 times as high as published lattice parts.", "The conductivity would be 13% higher without four-phonon scattering, and 1% lower in the relaxation-time approximation.", "Our own correction for the longest sound waves, which phono3py's mesh samples poorly, gives 10% of the conductivity.", "Tunnelling isn't calculated again for the mean values without four-phonon scattering, with one isotope of each element and in grains, but is held at 0.18 W/(m K).", "By the fitted force constants, the lowest optical mode at Γ is 62 cm⁻¹, moving the atoms mostly perpendicular to c, with 43% of its kinetic energy on As, 32% on Sb and 25% on Cu; and the lowest mode of the waves that double the cell, at q = (1/2, 1/2, 0), is 45 cm⁻¹, with 44% of its kinetic energy on As, 33% on Sb and 22% on Cu.", "A separate calculation of its harmonic spectrum, by frozen waves, found no imaginary mode at its own wavevectors."]}, "run_times": {"this_property": ["Drawing of randomly displaced supercells: 1 s on 4 vCPUs (AMD EPYC).", "r²SCAN+rVV10 single point, 144 runs: from 17 s (24 atoms, 32 k-points) to 81 s (40 atoms, 24 k-points) on 16 vCPUs, summing to 76 min.", "phono3py and FourPhonon, phonon Boltzmann transport with three-phonon scattering and randomly sampled four-phonon processes, after a fit of force constants to given forces (8 atoms, 1,210 three-phonon q-points): 3.4 min on 16 vCPUs (Intel Xeon).", "Together these used 21 vCPU-hours."]}}